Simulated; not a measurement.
{"formula": "NaGaI2", "space_group": "P4/mmm", "property": "spin–orbit splittings at the band edges", "method": {"name": "r²SCAN with spin–orbit coupling", "program": "dft", "known_error": "In our tests on 11 semiconductors with no atom heavier than tellurium, r²SCAN's split-off energies were typically 5% under the measured ones (in Carrier and Wei, arXiv:cond-mat/0403409), while its gaps are usually too narrow, and its spin splittings have had only one test against measurement (Sakano et al., arXiv:1205.3005)."}, "notes": ["The bands, and so the gap, were made self-consistent with spin–orbit coupling, with no atom moved.", "The crystal has an inversion, which with time reversal keeps every level twofold, so no band's spins are split.", "The remaining notes are on the crystal's structure and ground state.", "The gap of a halide in r²SCAN+rVV10 is typically 25 to 35% too narrow, by our tests."], "structure": {"cell": {"a": 4.564, "c": 6.463}, "sites": [["Na", "1a", 0, 0, 0], ["Ga", "1d", 0.5, 0.5, 0.5], ["I", "1b", 0, 0, 0.5], ["I", "1c", 0.5, 0.5, 0]], "relaxed_in": "r²SCAN+rVV10", "starting_structure": "a calculated one from the Open Quantum Materials Database"}, "values": {"r²SCAN_gap_without_the_coupling_eV": 1.59, "r²SCAN_gap_with_the_coupling_eV": 1.54, "valence_top_at": "R", "conduction_bottom_at": "R", "valence_spin_splitting_meV": 0, "valence_spin_splitting_coefficient_α_eV_Å": 0, "conduction_spin_splitting_meV": 0, "conduction_spin_splitting_coefficient_α_eV_Å": 0}, "ground_state": {"method": "r²SCAN+rVV10", "program": "dft", "energy_above_hull_meV_per_atom": 73, "magnetic_order": "none"}, "notes_on_the_results": {"notes": ["Without the coupling, neither edge is a threefold level that lies clear of the other bands, so no split-off energy is given."]}, "run_times": {"this_property": ["r²SCAN single point, 2 runs (4 atoms): 3 s (64 k-points) and 7 s (256 k-points) on 4 vCPUs (Intel Xeon).", "r²SCAN single point with band energies, 2 runs (4 atoms, 64 k-points): 4 s (bands at 22 k-points) and 6 s (bands at 66 k-points) on 4 vCPUs (Intel Xeon).", "r²SCAN+SOC single point with band energies (4 atoms, 64 k-points, with a search for the band edges over many further k-points): 9 s on 16 vCPUs (AMD EPYC).", "Together these used 3.7 vCPU-minutes."]}}